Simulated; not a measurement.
{"material": "KTa₀.₇₅Nb₀.₂₅O₃/Ba₀.₅Pb₀.₅TiO₃ on SrTiO₃(001)", "family": "junctions of perovskite oxides", "design": {"substrate": "SrTiO3", "face": "001", "first": "KTa0.75Nb0.25O3", "second": "Ba0.5Pb0.5TiO3"}, "junction": "KTa₀.₇₅Nb₀.₂₅O₃/Ba₀.₅Pb₀.₅TiO₃ on SrTiO₃(001)", "structure": "perovskite", "substrate": "SrTiO₃", "face": "(001)", "method": {"program": "dft", "version": "0.2.0 for most permittivities and relaxations of superlattices", "settings": "PAW at 520 eV. Each layer is relaxed in r²SCAN as a strained bulk crystal. Its band edges are those of a dielectric-dependent hybrid, which is PBE0 with its share of exact exchange set once to the inverse of the layer's electronic permittivity in r²SCAN. r²SCAN adds the shifts from a finer k-mesh and from spin–orbit coupling. The potentials at the atoms of an r²SCAN superlattice line up the two layers, whose middles are held while the interfaces relax, and the barriers are the mean of its two interfaces'."}, "check_against_measurements": {"summary": "The barrier for holes was compared with five measured junctions (Schafranek et al., 2011; Treske et al., 2015; Baniecki et al., 2017; Kim et al., 2019; Hoffmann et al., 2026), which are too few for a verdict. Two of the five are photoemission values that their authors think 0.3 and 0.4 eV too small, and two more junctions were left out since laboratories disagree. Its mean error was 0.58 eV in a value, more than the measured values' mean size of 0.34 eV, and 0.43 eV in a change between two junctions, which beats predicting no change (0.73 eV) only through one of the five. Two barriers calculated as 1.1 eV were measured as 0.16 and 0.30 eV, and one calculated as −0.54 eV as 0.15 eV. HSE06, which hadn't been chosen beforehand, did better on the same five, with 0.37 eV in a value and 0.16 eV in a change. The barrier for electrons did worse than predicting no change, with a mean error of 1.2 eV on six junctions, whose values were derived from valence offsets and gaps, or from tunnelling fits that their authors call underestimates (Kim et al., 2017 and 2019; Cho et al., 2021). Alloys and the gaps are unchecked.", "properties": {"barrier for holes": {"bar": "missed, with too few cases, an error in a change of 0.43 eV, against a bar of 0.35 and 0.73 for predicting no change, and an error in a value of 0.58 eV, against a bar of 0.17", "least_change_taken_as_resolved": "0.75 eV"}}, "failed": {"barrier for electrons": "an error in a change of 0.83 eV, against a bar of 0.13 and 0.27 for predicting no change"}}, "warnings": "An alloy is one small ordered cell, the interfaces are undoped, and the atoms don't vibrate. Whether a layer could be grown, or would relax its strain, separate or take another structure, is untested. Each bulk layer keeps a centre of inversion, so a ferroelectric is calculated unpolarised. The superlattice's free planes can polarise. In five junctions with a titanate, barring their moves in the plane changed the r²SCAN line-up by up to 0.05 eV. Relaxed in the DFT code's r²SCAN, eleven alloys' lattice constants lay from 0.1% below to 0.8% above the interpolated ones, so an alloy's strains can be out by that much. Two B cations in equal amounts are in rock-salt order, whose gap may be far from a random alloy's. The layers share an AO plane at one interface and a BO₂ plane at the other, and the barriers are the mean of the two. Those planes leave no charge even where the cations' valences differ, so any electron gas is left out.", "definitions": "The barrier for electrons is the second layer's conduction edge less the first's, and that for holes is the first's valence edge less the second's. Of the four methods, the last is the result, and the only one that the check against measurements speaks of. The substrate only sets the lattice in the plane. Strain is positive under tension, against a lattice that in an alloy is interpolated linearly between calculated ones.", "barriers_from_the_first_layer_into_the_second_eV": {"r²SCAN": {"electrons": 0.129, "holes": -0.755}, "HSE06": {"electrons": 0.289, "holes": -1.045}, "dielectric-dependent hybrid": {"electrons": 0.092, "holes": -1.196}, "that hybrid with spin–orbit coupling": {"electrons": 0.119, "holes": -1.205}}, "calculated_alignment": "staggered (type II)", "layers": [{"material": "KTa₀.₇₅Nb₀.₂₅O₃", "is_an_ordered_model_of_an_alloy": true, "strains_along_the_cell_vectors_in_the_plane_percent": [-2.14, -2.14], "principal_strains_in_the_plane_percent": [-2.14, -2.14], "strain_along_the_growth_percent": 0.83, "mean_bonds_A": {"Ta–O": 1.972, "Nb–O": 1.974}, "mean_B_O_B_angles_degrees": {"in the plane": 180.0, "across the plane": 180.0}, "electronic_permittivity_r2scan": 5.04, "share_of_exact_exchange": 0.198, "orbitals_of_the_edges_r2scan": {"valence": {"O 2p": 0.999}, "conduction": {"Ta 5d": 0.446, "Nb 4d": 0.549}}, "gap_eV": {"r²SCAN": 2.383, "HSE06": 3.308, "dielectric-dependent hybrid": 3.605, "that hybrid with spin–orbit coupling": 3.551}, "structure_before_relaxing_A": {"symbols": ["O", "O", "O", "O", "O", "O", "O", "O", "O", "O", "O", "O", "Ta", "Ta", "Ta", "Nb", "K", "K", "K", "K"], "cell": [[5.524, 0.0, 0.0], [0.0, 5.524, 0.0], [0.0, 0.0, 8.087463]], "positions": [[1.2429, 1.5191, -0.202193], [4.0049, 1.2429, 0.202193], [1.5191, 4.2811, -0.202193], [4.2811, 4.0049, 0.202193], [0.276192, 0.0, 2.021866], [2.485808, 2.762, 2.021866], [1.2429, 1.5191, 4.245924], [4.0049, 1.2429, 3.841539], [1.5191, 4.2811, 4.245924], [4.2811, 4.0049, 3.841539], [-0.276192, 0.0, 6.065597], [3.038192, 2.762, 6.065597], [0.0, 0.0, 0.0], [2.762, 2.762, 0.0], [0.0, 0.0, 4.043731], [2.762, 2.762, 4.043731], [2.762, 0.0, 2.021866], [0.0, 2.762, 2.021866], [2.762, 0.0, 6.065597], [0.0, 2.762, 6.065597]]}, "structure_after_relaxing_A": {"symbols": ["O", "O", "O", "O", "O", "O", "O", "O", "O", "O", "O", "O", "Ta", "Ta", "Ta", "Nb", "K", "K", "K", "K"], "cell": [[5.524, 0.0, 0.0], [0.0, 5.524, 0.0], [-4.2e-05, 4.8e-05, 8.049216]], "positions": [[1.380094, 1.380867, 8.049212], [4.143179, 1.380135, 1e-05], [1.380778, 4.143913, 8.049207], [4.143863, 4.143181, 5e-06], [3.1e-05, 4e-05, 2.013928], [2.762002, 2.762032, 2.008677], [1.380877, 1.381734, 4.024612], [4.142267, 1.380922, 4.024595], [1.381691, 4.143126, 4.024621], [4.143081, 4.142313, 4.024604], [5.523926, 7e-06, 6.035288], [2.761956, 2.762016, 6.04054], [0.0, -0.0, -0.0], [2.762, 2.762, -0.0], [-2.1e-05, 2.4e-05, 4.024608], [2.761979, 2.762024, 4.024608], [2.762012, 1.3e-05, 2.014797], [9e-06, 2.762027, 2.014794], [2.761946, 3.5e-05, 6.03442], [-5.1e-05, 2.762021, 6.034422]]}}, {"material": "Ba₀.₅Pb₀.₅TiO₃", "is_an_ordered_model_of_an_alloy": true, "strains_along_the_cell_vectors_in_the_plane_percent": [-1.46, -1.46], "principal_strains_in_the_plane_percent": [-1.46, -1.46], "strain_along_the_growth_percent": 1.21, "mean_bonds_A": {"Ti–O": 1.971}, "mean_B_O_B_angles_degrees": {"in the plane": 179.4, "across the plane": 180.0}, "electronic_permittivity_r2scan": 6.72, "share_of_exact_exchange": 0.149, "orbitals_of_the_edges_r2scan": {"valence": {"O 2p": 0.739, "Pb 6s": 0.26}, "conduction": {"Ti 3d": 0.998}}, "gap_eV": {"r²SCAN": 1.756, "HSE06": 2.552, "dielectric-dependent hybrid": 2.501, "that hybrid with spin–orbit coupling": 2.465}, "structure_before_relaxing_A": {"symbols": ["O", "O", "O", "O", "O", "O", "O", "O", "O", "O", "O", "O", "Ti", "Ti", "Ti", "Ti", "Ba", "Pb", "Ba", "Pb"], "cell": [[5.524, 0.0, 0.0], [0.0, 5.524, 0.0], [0.0, 0.0, 7.999412]], "positions": [[1.2429, 1.5191, -0.199962], [4.0049, 1.2429, 0.199962], [1.5191, 4.2811, -0.199962], [4.2811, 4.0049, 0.199962], [0.276232, 0.0, 1.999853], [2.485768, 2.762, 1.999853], [1.2429, 1.5191, 4.199668], [4.0049, 1.2429, 3.799744], [1.5191, 4.2811, 4.199668], [4.2811, 4.0049, 3.799744], [-0.276232, 0.0, 5.999559], [3.038232, 2.762, 5.999559], [0.0, 0.0, 0.0], [2.762, 2.762, 0.0], [0.0, 0.0, 3.999706], [2.762, 2.762, 3.999706], [2.762, 0.0, 1.999853], [0.0, 2.762, 1.999853], [2.762, 0.0, 5.999559], [0.0, 2.762, 5.999559]]}, "structure_after_relaxing_A": {"symbols": ["O", "O", "O", "O", "O", "O", "O", "O", "O", "O", "O", "O", "Ti", "Ti", "Ti", "Ti", "Ba", "Pb", "Ba", "Pb"], "cell": [[5.524, 0.0, 0.0], [0.0, 5.524, 0.0], [0.0, 0.0, 8.024767]], "positions": [[1.37416, 1.387846, 8.024655], [4.149729, 1.387726, 0.000211], [1.374271, 4.136274, 8.024557], [4.14984, 4.136154, 0.000113], [0.000248, -8.2e-05, 2.006192], [2.761633, 2.762015, 2.006192], [1.37416, 1.387846, 4.012496], [4.149729, 1.387726, 4.012173], [1.374271, 4.136274, 4.012594], [4.14984, 4.136154, 4.012271], [5.523752, 8.2e-05, 6.018575], [2.762367, 2.761985, 6.018575], [-0.0, 0.0, 0.0], [2.762, 2.762, 0.0], [-0.0, 0.0, 4.012384], [2.762, 2.762, 4.012384], [2.762056, -6e-06, 2.006192], [0.000102, 2.761954, 2.006192], [2.761944, 6e-06, 6.018575], [-0.000102, 2.762046, 6.018575]]}}], "superlattice": {"thicknesses_A": {"Ba₀.₅Pb₀.₅TiO₃": 22.1, "KTa₀.₇₅Nb₀.₂₅O₃": 26.2}, "atoms_held": [1, 3, 6, 8, 11, 14, 17, 20, 23, 26, 29, 31, 34, 36, 39, 42, 45, 48, 51, 53, 56, 59, 63, 66, 70, 73, 76, 79, 82, 85, 89, 92, 95, 98, 102, 105, 108, 111, 115, 118], "structure_before_relaxing_A": {"symbols": ["O", "O", "O", "O", "O", "O", "O", "O", "O", "O", "O", "O", "O", "O", "O", "O", "O", "O", "O", "O", "O", "O", "O", "O", "O", "O", "O", "O", "O", "O", "O", "O", "O", "Ti", "Ti", "Ti", "Ti", "Ti", "Ti", "Ti", "Ti", "Ti", "Ti", "Ti", "Ba", "Ba", "Ba", "Pb", "Pb", "Pb", "Ba", "Ba", "Pb", "Pb", "Pb", "O", "O", "O", "O", "O", "O", "O", "O", "O", "O", "O", "O", "O", "O", "O", "O", "O", "O", "O", "O", "O", "O", "O", "O", "O", "O", "O", "O", "O", "O", "O", "O", "O", "O", "O", "O", "O", "O", "O", "Ta", "Ta", "Ta", "Ta", "Ta", "Ta", "Ta", "Ta", "Ta", "Ta", "Nb", "Nb", "Nb", "K", "K", "K", "K", "K", "K", "K", "K", "K", "K", "K", "K", "K"], "cell": [[5.524, 0.0, 0.0], [0.0, 5.524, 0.0], [-0.000136, 0.000156, 48.228061]], "positions": [[1.374024, 1.388002, 48.227949], [1.37416, 1.387846, 8.024655], [1.37416, 1.387846, 16.049422], [4.149729, 1.387726, 8.024978], [4.149729, 1.387726, 16.049745], [1.374134, 4.13643, 48.227851], [1.374271, 4.136274, 8.024557], [1.374271, 4.136274, 16.049324], [4.14984, 4.136154, 8.02488], [4.14984, 4.136154, 16.049647], [0.000248, 5.523918, 2.006192], [0.000248, 5.523918, 10.030959], [0.000248, 5.523918, 18.055726], [2.761633, 2.762015, 2.006192], [2.761633, 2.762015, 10.030959], [2.761633, 2.762015, 18.055726], [1.37416, 1.387846, 4.012496], [1.37416, 1.387846, 12.037263], [1.37416, 1.387846, 20.06203], [4.149729, 1.387726, 4.012173], [4.149729, 1.387726, 12.03694], [4.149729, 1.387726, 20.061707], [1.374271, 4.136274, 4.012594], [1.374271, 4.136274, 12.037361], [1.374271, 4.136274, 20.062128], [4.14984, 4.136154, 4.012271], [4.14984, 4.136154, 12.037038], [4.14984, 4.136154, 20.061805], [5.523752, 8.2e-05, 6.018575], [5.523752, 8.2e-05, 14.043342], [2.762367, 2.761985, 6.018575], [2.762367, 2.761985, 14.043342], [2.762367, 2.761985, 22.068109], [0.0, 0.0, -0.0], [0.0, 5.524, 8.024767], [0.0, 5.524, 16.049534], [2.762, 2.762, 8.024767], [2.762, 2.762, 16.049534], [0.0, 5.524, 4.012384], [0.0, 5.524, 12.037151], [0.0, 5.524, 20.061918], [2.762, 2.762, 4.012384], [2.762, 2.762, 12.037151], [2.762, 2.762, 20.061918], [2.762056, 5.523994, 2.006192], [2.762056, 5.523994, 10.030959], [2.762056, 5.523994, 18.055726], [0.000102, 2.761954, 2.006192], [0.000102, 2.761954, 10.030959], [0.000102, 2.761954, 18.055726], [2.761944, 5.524006, 6.018575], [2.761944, 5.524006, 14.043342], [5.523898, 2.762046, 6.018575], [5.523898, 2.762046, 14.043342], [5.523898, 2.762046, 22.068109], [1.380126, 1.380831, 24.080409], [1.380084, 1.380879, 32.129625], [1.380042, 1.380927, 40.178841], [4.143169, 1.380147, 24.080423], [4.143127, 1.380195, 32.129639], [4.143085, 1.380243, 40.178855], [4.143179, 1.380135, 1e-05], [1.38081, 4.143877, 24.080404], [1.380768, 4.143925, 32.12962], [1.380726, 4.143973, 40.178836], [4.143853, 4.143193, 24.080418], [4.143811, 4.143241, 32.129634], [4.143769, 4.143289, 40.17885], [4.143863, 4.143181, 5e-06], [2.1e-05, 5.524052, 26.094341], [-2.1e-05, 5.5241, 34.143557], [-6.3e-05, 0.000148, 42.192773], [2.761992, 2.762044, 26.08909], [2.76195, 2.762092, 34.138306], [2.761908, 2.76214, 42.187522], [1.380867, 1.381746, 28.105025], [1.380825, 1.381794, 36.154241], [1.380783, 1.381842, 44.203457], [4.142257, 1.380934, 28.105008], [4.142215, 1.380982, 36.154224], [4.142173, 1.38103, 44.20344], [1.381681, 4.143138, 28.105034], [1.381639, 4.143186, 36.15425], [1.381597, 4.143234, 44.203466], [4.143071, 4.142325, 28.105017], [4.143029, 4.142373, 36.154233], [4.142987, 4.142421, 44.203449], [-4.2e-05, 5.523971, 22.066485], [-8.4e-05, 5.524019, 30.115701], [5.523874, 5.524067, 38.164917], [5.523832, 5.524115, 46.214133], [2.761946, 2.762028, 30.120953], [2.761904, 2.762076, 38.170169], [2.761862, 2.762124, 46.219385], [-1e-05, 5.524012, 24.080413], [-5.2e-05, 5.52406, 32.129629], [-9.4e-05, 5.524108, 40.178845], [2.76199, 2.762012, 24.080413], [2.761948, 2.76206, 32.129629], [2.761906, 2.762108, 40.178845], [2.762, 2.762, -0.0], [-3.1e-05, 5.524036, 28.105021], [-7.3e-05, 5.524084, 36.154237], [-0.000115, 5.524132, 44.203453], [2.761969, 2.762036, 28.105021], [2.761927, 2.762084, 36.154237], [2.761885, 2.762132, 44.203453], [2.762002, 5.524025, 26.09521], [2.76196, 5.524073, 34.144426], [2.761918, 5.524121, 42.193642], [-1e-06, 2.762039, 26.095207], [-4.3e-05, 2.762087, 34.144423], [-8.5e-05, 2.762135, 42.193639], [2.761978, 5.523999, 22.065617], [2.761936, 5.524047, 30.114833], [2.761894, 5.524095, 38.164049], [2.761852, 5.524143, 46.213265], [-6.1e-05, 2.762033, 30.114835], [-0.000103, 2.762081, 38.164051], [5.523855, 2.762129, 46.213267]]}, "structure_after_relaxing_A": {"symbols": ["O", "O", "O", "O", "O", "O", "O", "O", "O", "O", "O", "O", "O", "O", "O", "O", "O", "O", "O", "O", "O", "O", "O", "O", "O", "O", "O", "O", "O", "O", "O", "O", "O", "Ti", "Ti", "Ti", "Ti", "Ti", "Ti", "Ti", "Ti", "Ti", "Ti", "Ti", "Ba", "Ba", "Ba", "Pb", "Pb", "Pb", "Ba", "Ba", "Pb", "Pb", "Pb", "O", "O", "O", "O", "O", "O", "O", "O", "O", "O", "O", "O", "O", "O", "O", "O", "O", "O", "O", "O", "O", "O", "O", "O", "O", "O", "O", "O", "O", "O", "O", "O", "O", "O", "O", "O", "O", "O", "O", "Ta", "Ta", "Ta", "Ta", "Ta", "Ta", "Ta", "Ta", "Ta", "Ta", "Nb", "Nb", "Nb", "K", "K", "K", "K", "K", "K", "K", "K", "K", "K", "K", "K", "K"], "cell": [[5.524, 0.0, 0.0], [0.0, 5.524, 0.0], [-0.000136, 0.000156, 48.228061]], "positions": [[1.367159, 1.370765, 48.252703], [1.37416, 1.387846, 8.024655], [1.374202, 1.387533, 16.053563], [4.149729, 1.387726, 8.024978], [4.149128, 1.386871, 16.053759], [1.367732, 4.153891, 48.252563], [1.374271, 4.136274, 8.024557], [1.374934, 4.137538, 16.053546], [4.14984, 4.136154, 8.02488], [4.149844, 4.136817, 16.053761], [-0.000122, 5.523909, 2.052718], [0.000248, 5.523918, 10.030959], [-4.6e-05, 5.524218, 18.061374], [2.761524, 2.761954, 2.000971], [2.761633, 2.762015, 10.030959], [2.761882, 2.762249, 18.059052], [1.376592, 1.3938, 4.021499], [1.37416, 1.387846, 12.037263], [1.358593, 1.403439, 20.061914], [4.147184, 1.39431, 4.02175], [4.149729, 1.387726, 12.03694], [4.165334, 1.403573, 20.061801], [1.37638, 4.129812, 4.021634], [1.374271, 4.136274, 12.037361], [1.358433, 4.120945, 20.061845], [4.146963, 4.130144, 4.021715], [4.14984, 4.136154, 12.037038], [4.16514, 4.121107, 20.061896], [5.523518, 0.000154, 6.042781], [5.523752, 8.2e-05, 14.043342], [2.761172, 2.761934, 6.022003], [2.762367, 2.761985, 14.043342], [2.761817, 2.762367, 22.074275], [-0.000215, 2.1e-05, -0.100803], [0.0, 5.524, 8.024767], [-0.000156, 5.524113, 16.047606], [2.762, 2.762, 8.024767], [2.761859, 2.762103, 16.051143], [-1e-06, 5.523868, 3.974536], [0.0, 5.524, 12.037151], [-0.000188, 5.524475, 20.062597], [2.762184, 2.761899, 4.047611], [2.762, 2.762, 12.037151], [2.7618, 2.762437, 20.068156], [2.762139, 5.523909, 2.018606], [2.762056, 5.523994, 10.030959], [2.761884, 5.52426, 18.078557], [0.000622, 2.761968, 2.081023], [0.000102, 2.761954, 10.030959], [-0.000187, 2.762283, 18.025144], [2.761924, 5.523936, 6.023035], [2.761944, 5.524006, 14.043342], [5.52402, 2.761813, 6.041235], [5.523898, 2.762046, 14.043342], [5.523801, 2.762386, 21.828334], [1.378777, 1.383047, 24.079382], [1.380084, 1.380879, 32.129625], [1.381898, 1.382159, 40.177393], [4.145747, 1.383917, 24.07915], [4.143127, 1.380195, 32.129639], [4.141938, 1.382009, 40.17738], [4.155412, 1.36986, 0.024432], [1.3779, 4.140818, 24.079129], [1.380768, 4.143925, 32.12962], [1.382012, 4.142167, 40.177425], [4.144875, 4.14166, 24.079403], [4.143811, 4.143241, 32.129634], [4.142025, 4.142108, 40.177378], [4.15603, 4.15346, 0.024555], [-0.000154, 5.524362, 26.096081], [-2.1e-05, 5.5241, 34.143557], [0.000161, 7.9e-05, 42.185082], [2.76181, 2.762362, 26.088221], [2.76195, 2.762092, 34.138306], [2.76227, 2.762077, 42.183511], [1.381455, 1.381879, 28.106657], [1.380825, 1.381794, 36.154241], [1.382707, 1.381777, 44.196351], [4.142191, 1.38164, 28.106554], [4.142215, 1.380982, 36.154224], [4.142123, 1.382681, 44.196599], [1.381589, 4.142956, 28.106577], [1.381639, 4.143186, 36.15425], [1.382031, 4.141673, 44.196333], [4.142282, 4.14267, 28.106645], [4.143029, 4.142373, 36.154233], [4.141522, 4.142025, 44.196585], [-0.00022, 5.524385, 22.077294], [-0.000108, 5.524207, 30.118672], [5.523874, 5.524067, 38.164917], [5.524314, 5.52407, 46.202775], [2.761918, 2.76218, 30.12415], [2.761904, 2.762076, 38.170169], [2.762025, 2.762109, 46.209768], [-0.000207, 5.524365, 24.067645], [-5.2e-05, 5.52406, 32.129629], [-0.000284, 5.524141, 40.188759], [2.761789, 2.762359, 24.072056], [2.761948, 2.76206, 32.129629], [2.761688, 2.762147, 40.153465], [2.761767, 2.762007, -0.066045], [-0.000189, 5.524274, 28.099797], [-7.3e-05, 5.524084, 36.154237], [-2e-06, 5.524193, 44.221142], [2.761811, 2.762273, 28.102018], [2.761927, 2.762084, 36.154237], [2.762091, 2.762242, 44.156088], [2.761814, 5.524327, 26.094734], [2.76196, 5.524073, 34.144426], [2.761761, 5.524148, 42.187904], [-0.00019, 2.762331, 26.094699], [-4.3e-05, 2.762087, 34.144423], [-0.000348, 2.762145, 42.188367], [2.76181, 5.524374, 22.009331], [2.761896, 5.524144, 30.113345], [2.761894, 5.524095, 38.164049], [2.761572, 5.524109, 46.220978], [-9.9e-05, 2.762175, 30.113302], [-0.000103, 2.762081, 38.164051], [5.52351, 2.762183, 46.231886]]}}, "run_times": ["r²SCAN relaxation of a strained layer in the DFT code, 4 runs (20 atoms): 26 to 62 s each on 16 vCPUs (AMD EPYC, Intel Xeon).", "r²SCAN bands and permittivity of a strained layer in the DFT code (20 atoms): 304 s on 16 vCPUs (AMD EPYC).", "r²SCAN, HSE06, dielectric-dependent hybrid and spin–orbit levels of a strained layer in the DFT code, 2 runs (20 atoms): 100 to 130 s each on 16 vCPUs (AMD EPYC).", "r²SCAN bands and permittivity of a strained layer in the DFT code (20 atoms): 89 s on 16 vCPUs (AMD EPYC).", "r²SCAN relaxation of the superlattice (120 atoms): 344 s on 16 vCPUs (Intel Xeon)."]}